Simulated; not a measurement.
{"formula": "Sc2FeRh5", "space_group": "Pbam", "property": "electric field gradients and quadrupole couplings", "method": {"name": "r²SCAN", "program": "dft", "known_error": "In our tests on 74 crystals, none a known magnet or with a U, 83 quadrupole couplings lay typically 10% from the measured ones, but small ones can be far off, and in four salts with nearly degenerate d orbitals Fe's Mössbauer splittings were mostly 1.6 to 3 times too large."}, "notes": ["The gradients are for atoms at rest. Vzz is the tensor's principal value of largest size. A coupling is the size of eQVzz/h, for the isotope's tabulated quadrupole moment Q (Stone, IAEA, INDC(NDS)-0833, 2021). A site's number counts its element's sites in the structure's order.", "The remaining notes are on the crystal's structure and ground state.", "r²SCAN puts the magnetic metals Cr, Fe and Co too low in energy beside many of their compounds, so one that has been made can seem unstable, most of all where that element is among its competing phases.", "r²SCAN can give a metal moments that are too large, or that the real one lacks, and can choose the wrong order."], "caution": "Some of these results are doubtful; see the notes after them.", "values": {"sites": {"Sc": {"Vzz_1e21_V_per_m2": 0.17, "asymmetry": 0.95, "Vzz_axis": "along c", "isotope": "45Sc", "quadrupole_coupling_size_MHz": 0.893, "highest_NQR_line_MHz": 0.173}, "Fe": {"Vzz_1e21_V_per_m2": 2.29, "asymmetry": 0.48}, "Rh1": {"Vzz_1e21_V_per_m2": -6.77, "asymmetry": 0.01}, "Rh2": {"Vzz_1e21_V_per_m2": -5.2, "asymmetry": 0.38}, "Rh3": {"Vzz_1e21_V_per_m2": -6.44, "asymmetry": 0.05}}}, "structure": {"cell": {"a": 5.437, "b": 10.659, "c": 4.081}, "sites": [["Sc", "4g", 0.1766, 0.3605, 0], ["Fe", "2b", 0, 0, 0.5], ["Rh", "2d", 0, 0.5, 0.5], ["Rh", "4g", 0.1844, 0.1073, 0], ["Rh", "4h", 0.0725, 0.7574, 0.5]], "relaxed_in": "r²SCAN", "starting_structure": "a calculated one from the Alexandria database"}, "ground_state": {"method": "r²SCAN", "program": "dft", "energy_above_hull_meV_per_atom": 22, "magnetic_order": "antiferromagnetic"}, "notes_on_the_results": {"notes": ["At Sc, a coarser mesh of k-points changes the gradient by 11%.", "At Fe, Rh1, Rh2 and Rh3, a coarser mesh of k-points may change the gradient by up to a quarter, or by 0.04 × 10²¹ V/m² where it is small.", "The gradients are those of the magnetic state, whose order, uneven filling of the orbitals or slight distortion can give a site a gradient or an asymmetry that the structure's symmetry forbids. Where it makes a site's atoms differ, the largest is given. Vzz runs from +0.158 to +0.168 at Sc and from −5.20 to −4.98 at Rh2. An NQR line leaves out the hyperfine field of that order, which would split it.", "Where the asymmetry is near 1, Vzz's sign and axis say little.", "The remaining notes are on the crystal's structure and ground state.", "A non-collinear magnetic order, of which none was calculated, is likely to be lower."]}, "run_times": {"this_property": ["r²SCAN single point with electric field gradients, 2 runs (32 atoms, spin-polarised): 80 s (108 k-points) and 3.7 min (224 k-points) on 16 vCPUs."]}}